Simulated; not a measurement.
{"material": "amorphous Sb₅Se₉₅", "family": "selector and phase-change alloys", "design": {"base": "Se", "second": "Sb", "second_percent": 5, "third": null, "third_percent": 0, "fourth": null, "fourth_percent": 0}, "nominal_atomic_percent": {"Sb": 5.0, "Se": 95.0}, "method": "One cell of this glass, which learned potentials quenched from the melt and DFT then relaxed. One cell's values scatter about the glass's. The melts were cooled under a load, which was chosen to bring six trial glasses near their measured densities. So fast a quench leaves more disorder than a real glass has, and the composition may really crystallise or unmix. VASP then calculated the cells in r²SCAN+rVV10 at one k-point, without spin. A learned potential proposes how the ions follow a strain or a field, and directions in which it slides are pinned. That can leave one cell's modulus a fifth too high. The moduli are Voigt's averages, an upper bound. Neighbours are counted within 0.4 Å of the sum of their covalent radii but not across four-membered rings, and their means are over the atoms. The mean bond length averages each kind of bond's median. The formation energy is from the elements' crystals and molecules, with no correction. The electrons' responses are plain r²SCAN's. The spectrum is of independent electrons on a finer mesh, with the empty bands raised by HSE06's shift. Tauc's line is fitted where α is 100,000 to 400,000 per cm. The index is at 1550 nm, from that spectrum alone. The index leaves out the defects' absorption, below the Tauc gap or under 0.25 eV in r²SCAN. A nearly gapless cell's index can be a fifth from the others'.", "check_against_measurements": {"summary": "Against measurements on chalcogenide films and glasses, this method's mean error, and its root-mean-square error in a change, were: density 3% low and 4% (32 cases, and 1 with no value); Young's modulus 14% low and 20% (32 cases); index 7% high and 11% (18 cases); dielectric constant κ 4% high and 24% (8 cases, and 2 with no value); Tauc gap 22% low and 29% (27 cases). Over amorphous materials of all sorts, they were 1% high and 2% for 50 bond lengths, and 1% high and 13% for 53 coordination numbers. Between like materials the Tauc gap did no better than predicting no change. There were too few cases to judge dielectric constant κ. No formation energy or thermal conductivity was compared.", "properties": {"density": {"bar": "met", "least_change_taken_as_resolved": "10%"}, "Young's modulus": {"bar": "missed, with an error in a change of 20%, against a bar of 13% and 44% for predicting no change", "least_change_taken_as_resolved": "22%"}, "refractive index": {"bar": "missed, with an error in a change of 11%, against a bar of 3.5% and 22% for predicting no change", "least_change_taken_as_resolved": "13%"}, "mean bond length": {"bar": "missed, with an error in a change of 2.7% among films, against a bar of 2% and 22% for predicting no change", "least_change_taken_as_resolved": "4%"}, "mean coordination number": {"bar": "missed, with an error in a change of 13% (15% among films), against a bar of 10% and 69% for predicting no change", "least_change_taken_as_resolved": "17%"}}, "failed": {"Tauc gap, between like materials": "an error in a change of 29%, against a bar of 9% and 24% for predicting no change"}}, "atoms_in_the_cell": {"Sb": 6, "Se": 95}, "density_g_per_cm3": 4.366, "youngs_modulus_gpa": 13.463, "mean_coordination": 2.099, "mean_bond_length_angstrom": 2.428, "formation_energy_ev_per_atom": 0.065, "refractive_index": 2.803, "tauc_gap_ev": 1.35, "bulk_modulus_gpa": 11.063, "shear_modulus_gpa": 5.19, "hse06_gap_between_levels_at_gamma_ev": 0.318, "failures": ["It gave no response to a field. Its gap in r²SCAN is under 0.25 eV, which is too narrow for a finite field."], "structure_from_the_learned_potential": {"cubic_cell_side_angstrom": 14.655, "positions_angstrom": {"Sb": [[11.229, 2.988, 2.776], [5.646, 10.708, 11.696], [3.162, 4.811, 0.535], [10.039, 0.006, 10.325], [5.151, 13.863, 14.03], [7.771, 12.0, 7.147]], "Se": [[9.692, 0.507, 1.144], [9.904, 6.751, 8.594], [6.503, 5.018, 5.535], [0.158, 7.755, 4.292], [1.962, 8.048, 12.972], [12.428, 10.061, 2.833], [6.385, 5.907, 1.778], [0.447, 1.454, 7.92], [14.23, 11.313, 11.435], [7.566, 6.982, 8.559], [13.261, 4.345, 9.896], [0.51, 5.152, 8.863], [13.566, 0.546, 13.935], [1.918, 5.224, 10.816], [12.531, 6.185, 11.186], [11.866, 9.871, 0.591], [1.34, 12.717, 6.503], [4.922, 8.624, 3.588], [13.556, 9.109, 11.0], [9.774, 3.98, 5.817], [14.175, 9.752, 7.433], [12.628, 7.777, 3.431], [12.067, 1.77, 12.596], [4.792, 1.086, 5.706], [7.829, 11.717, 10.606], [1.661, 8.513, 0.581], [11.033, 3.605, 0.261], [9.102, 8.221, 2.317], [8.474, 6.419, 0.857], [9.482, 9.928, 0.808], [4.923, 7.71, 1.387], [3.69, 6.435, 13.112], [0.021, 12.01, 4.668], [6.097, 14.078, 1.877], [14.507, 13.857, 7.934], [3.937, 12.044, 4.088], [13.523, 1.135, 2.442], [5.874, 4.108, 12.374], [13.575, 5.98, 13.347], [10.57, 7.29, 6.407], [11.332, 0.579, 6.415], [4.616, 2.716, 2.99], [12.208, 12.244, 12.227], [4.969, 0.066, 7.849], [10.482, 13.606, 7.999], [2.712, 12.91, 10.578], [11.78, 5.866, 0.17], [3.868, 5.321, 9.573], [2.92, 8.913, 6.757], [10.704, 13.656, 2.62], [5.192, 9.314, 6.7], [1.324, 1.621, 11.561], [1.395, 13.889, 12.19], [13.771, 3.605, 5.265], [12.428, 0.998, 10.38], [0.849, 13.137, 2.782], [6.685, 4.923, 7.911], [5.131, 11.667, 7.104], [1.06, 3.227, 0.379], [12.669, 13.017, 14.355], [10.324, 9.59, 6.136], [9.17, 13.752, 13.9], [7.276, 14.564, 8.051], [13.817, 1.202, 4.699], [2.931, 1.131, 2.904], [6.921, 8.378, 12.45], [13.303, 4.546, 3.219], [9.068, 9.792, 10.014], [7.365, 0.191, 12.962], [4.945, 13.495, 11.016], [0.975, 6.39, 1.255], [5.757, 10.832, 3.332], [12.444, 9.457, 8.941], [4.481, 6.064, 5.208], [9.102, 12.17, 3.47], [8.114, 9.815, 5.358], [2.762, 4.329, 5.441], [2.631, 11.794, 2.07], [2.234, 1.611, 9.48], [2.23, 1.209, 0.646], [2.544, 8.775, 9.132], [14.565, 7.537, 6.592], [8.992, 5.171, 11.974], [8.78, 2.188, 9.574], [3.829, 2.953, 6.901], [6.593, 1.65, 2.015], [4.35, 2.855, 13.521], [7.941, 3.901, 13.606], [9.166, 8.915, 12.178], [4.408, 7.65, 9.837], [9.391, 4.738, 3.613], [5.837, 11.376, 14.187], [7.957, 13.542, 5.043], [10.259, 3.644, 10.743], [9.462, 1.625, 5.466]]}}, "structure_relaxed_by_dft": {"cubic_cell_side_angstrom": 14.63, "positions_angstrom": {"Sb": [[11.191, 2.649, 2.659], [5.865, 10.577, 11.655], [3.294, 4.554, 0.344], [10.036, 0.329, 10.475], [4.922, 13.664, 13.855], [7.657, 12.158, 7.28]], "Se": [[9.465, 0.525, 0.932], [10.018, 6.818, 8.429], [6.548, 5.302, 5.185], [14.581, 7.878, 4.126], [2.053, 7.718, 12.908], [12.145, 10.285, 2.677], [6.331, 5.752, 1.783], [0.198, 1.339, 7.889], [14.157, 11.347, 11.487], [7.667, 6.796, 8.444], [13.524, 4.308, 10.013], [0.598, 5.257, 8.778], [13.451, 0.489, 13.969], [2.195, 5.19, 10.586], [12.713, 6.114, 11.346], [11.361, 9.93, 0.515], [1.282, 12.626, 6.41], [4.933, 8.646, 3.502], [13.601, 9.097, 11.085], [10.55, 3.679, 6.203], [14.166, 9.624, 7.426], [12.337, 8.027, 3.384], [12.12, 1.904, 12.621], [4.628, 1.102, 5.805], [8.16, 11.731, 11.005], [1.8, 8.34, 0.53], [10.945, 3.647, 0.275], [8.869, 8.209, 2.541], [8.609, 6.221, 1.277], [9.011, 9.888, 0.941], [5.024, 7.63, 1.333], [3.925, 6.295, 13.006], [14.583, 11.915, 4.593], [5.918, 14.128, 1.804], [14.447, 13.65, 7.932], [3.899, 12.083, 3.92], [13.541, 1.281, 2.461], [5.919, 3.616, 12.147], [13.733, 5.859, 13.493], [10.653, 7.569, 6.284], [11.492, 0.127, 6.655], [4.544, 2.803, 2.922], [12.06, 12.244, 12.117], [4.874, 0.164, 7.965], [10.382, 13.483, 8.325], [2.572, 12.883, 10.58], [11.884, 5.831, 0.288], [4.112, 5.525, 9.33], [2.939, 9.008, 6.662], [10.491, 13.812, 2.579], [5.199, 9.472, 6.63], [1.146, 1.666, 11.486], [1.304, 13.932, 12.197], [13.514, 3.743, 5.268], [12.498, 1.087, 10.411], [0.737, 13.162, 2.741], [6.967, 4.793, 7.461], [5.036, 11.83, 7.062], [1.064, 3.161, 0.3], [12.346, 13.023, 14.288], [10.351, 9.877, 6.25], [8.969, 13.545, 13.817], [7.193, 0.08, 8.244], [13.889, 1.38, 4.732], [2.875, 1.197, 2.951], [7.004, 8.199, 12.364], [12.961, 4.647, 3.256], [9.177, 9.813, 10.044], [7.189, 14.606, 12.784], [4.822, 13.465, 10.982], [1.33, 6.214, 1.363], [5.734, 10.891, 3.193], [12.49, 9.307, 9.003], [4.407, 6.246, 5.357], [9.002, 12.285, 3.595], [8.164, 10.031, 5.37], [2.786, 4.459, 5.334], [2.532, 11.9, 1.926], [2.015, 1.629, 9.384], [2.16, 1.114, 0.679], [2.54, 8.853, 9.057], [14.484, 7.463, 6.403], [8.901, 5.105, 12.222], [8.969, 2.529, 9.428], [3.652, 3.038, 6.912], [6.456, 1.696, 1.826], [4.369, 2.451, 13.364], [7.981, 3.313, 13.362], [9.296, 8.575, 12.019], [4.481, 7.864, 9.779], [9.721, 4.614, 4.321], [5.74, 11.208, 14.158], [7.953, 13.747, 5.184], [10.314, 4.031, 10.627], [9.779, 1.385, 5.649]]}}, "run_times": ["melt and quench on a learned NEP in LAMMPS, and an anneal on PET-MAD-S 1.6, 6 runs (97 to 101 atoms): 680 to 1,158 s each on 4 vCPUs (AMD EPYC, Intel Xeon).", "r²SCAN+rVV10 relaxation in VASP, 6 runs (97 to 101 atoms): 919 to 2,562 s each on 16 vCPUs (AMD EPYC).", "r²SCAN response to a field in VASP, 3 runs (97 to 101 atoms): 1,474 to 7,186 s each on 16 vCPUs (AMD EPYC, Intel Xeon).", "r²SCAN+rVV10 force constants in VASP, 3 runs (97 to 101 atoms): 640 to 764 s each on 16 vCPUs (AMD EPYC, Intel Xeon).", "r²SCAN+rVV10 elastic constants in VASP, 5 runs (97 to 101 atoms): 921 to 1,307 s each on 16 vCPUs (AMD EPYC).", "HSE06 levels in VASP, 4 runs (97 to 101 atoms): 164 to 285 s each on 16 vCPUs (AMD EPYC).", "r²SCAN optical spectrum in VASP, 4 runs (97 to 101 atoms): 688 to 1,066 s each on 16 vCPUs (AMD EPYC, Intel Xeon).", "r²SCAN response to a field in VASP, with no result: 97 s on 16 vCPUs (AMD EPYC).", "r²SCAN+rVV10 elastic constants in VASP, with no result: 337 s on 16 vCPUs (AMD EPYC)."]}